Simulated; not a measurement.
{"formula": "Ag3Pd3Se8", "space_group": "R-3m", "property": "optical response and colour of a metal", "method": {"name": "r²SCAN", "program": "dft", "known_error": "In our tests on 21 metals, its reflectance near 633 nm missed the measured one by 4 percentage points in the median, but by 19 to 28 in copper, TiN and AuAl₂, and in an earlier test by 38 in VN."}, "notes": ["The spectrum is that of independent particles, without local fields or spin–orbit coupling. The free electrons' damping isn't calculated, but taken as 0.1 eV. The transitions between bands are smeared by 0.1 eV, and their lifetimes, which would smooth peaks and dips, are left out.", "A reflectance is a flat surface's at normal incidence, and the colour is that of its mirror reflection in daylight. They and ε are means over polarisations. The film is free-standing and has that mean ε, and the sunlight is AM1.5G. The sphere is far smaller than the wavelength, and a value for a range is a mean over photon energy.", "r²SCAN puts the filled d bands of Ag too high, so any transitions from them begin too low, in a true metal by some tenths of an eV.", "The lowest plasmon is taken as the first energy at which ε₁ rises through zero with an ε₂ under 2, or under 5 if that zero is sharp. The strongest peak of energy loss can lie far higher. Over 8 eV ε₁ often grazes zero, so the plasmon can be many eV wide, and another zero could have counted. Its energy hasn't been tested against measurement."], "structure": {"cell": {"a": 7.646, "c": 18.784}, "sites": [["Ag", "3a", 0, 0, 0], ["Ag", "6c", 0, 0, 0.3764], ["Pd", "9d", 0.5, 0, 0.5], ["Se", "6c", 0, 0, 0.2358], ["Se", "18h", 0.1514, 0.8486, 0.093]], "relaxed_in": "r²SCAN", "starting_structure": "a calculated one from the Alexandria database"}, "values": {"unscreened_plasma_energy_of_free_electrons_eV": 2.64, "polarisation_of_plasmon_and_onset": "none, as they are those of the mean ε", "lowest_plasmon_eV": 17.19, "interband_onset_eV": null, "reflectance_percent": {"450 nm": 50, "550 nm": 51, "633 nm": 49, "650 nm": 48}, "permittivity_at_633_nm": {"ε1": 1.7, "ε2": 17}, "interband_ε2": {"0.5 eV": 33, "0.75 eV": 25, "1 eV": 23, "1.25 eV": 18, "1.5 eV": 18, "2 eV": 17, "3 eV": 8.9, "5 eV": 3.2}, "colour_CIELAB": {"L*": 76, "a*": 0, "b*": 0, "C*": 0}, "sunlight_absorbed_by_an_opaque_piece_percent": 48, "daylight_through_a_10_nm_film_percent": 29, "width_of_hyperbolic_range_eV": 0.0, "absorption_of_a_small_sphere_in_water_um2_per_um3": {"400 to 700 nm": 21, "700 to 1350 nm": 7.1}, "mean_interband_ε2_from_800_to_2500_nm": 23}, "ground_state": {"method": "r²SCAN", "program": "dft", "energy_above_hull_meV_per_atom": 75, "magnetic_order": "none"}, "notes_on_the_results": {"notes": ["The free electrons' plasma energy is 2.64 eV (2.6 across c and 2.7 along c). The mean ε₁ first rises through zero at 0.83 eV, but with an ε₂ of 25 that is too damped to count as a plasmon. The lowest zero that is sharp, or has little loss, is the plasmon at 17.19 eV.", "Up to 8 eV, the mean ε₂ of the transitions between bands has a local peak of 5.1 at 6.5 eV. It is already over 1 at 0.3 eV, the lowest energy that is looked at, so no onset is given. A clear window, in which it stays under 1 just above the plasmon, is looked for only where the plasmon lies under 5 eV.", "At 633 nm, depending on the polarisation, it reflects 51% across c and 44% along c, a contrast of 7 points.", "Between 0.5 and 5 eV, a small sphere of it in water absorbs with its most prominent peak at 3.64 eV, where its cross-section for each volume is 83 μm² per μm³ and ε is −2.7 + 4.1i for the polarisation that absorbs most. The sphere's plasmon needs ε₁ near −3.5 and a small ε₂.", "From 3.74 eV to 4.30 eV, ε₁ is negative for one polarisation and positive for another, and that is the widest of several such stretches. But to count as hyperbolic it has to be larger in size than ε₂ in both, and no such range is 0.05 eV wide. Within that stretch it comes nearest at 3.92 eV, where ε is −1.3 + 3.5i across c and 1.3 + 4.0i along c."]}, "run_times": {"this_property": ["r²SCAN single point with independent-particle optics (14 atoms, 6×6×6 k-mesh, 225 bands, k·p interpolation between the k-points): 4.7 min on 4 vCPUs (Intel Xeon)."]}}